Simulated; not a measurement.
{"material": "Ti₄P₃ on Si(001)", "family": "metallic compounds on silicon and germanium", "design": {"semiconductor": "Si", "face": "(001)", "contact": "Ti4P3"}, "name": "Ti₄P₃ on Si(001)", "semiconductor": "Si", "semiconductor_face": "(001)", "contact": "Ti4P3", "contact_structure": "relaxed from COD 1539452", "contact_space_group": "I-43d", "spin": "none, so any magnetic order is left out", "terminating_element": null, "segregated_element": null, "method": "Periodic cells of alternating semiconductor and contact, each with two interfaces and its own orientation of the contact, which takes the strain. The learned potential PET-MAD chose each cell's endings and arrangement. Our DFT code then relaxed all but the semiconductor's middle in r²SCAN (PAW, 480 eV). A barrier joins r²SCAN's Fermi level to the bulk's HSE06 band edges through the electrostatic potential in that middle, with spin–orbit coupling in the valence edge. It and the interface energy are means of the cell's two interfaces. The interface energy is against the bulk semiconductor and the strained contact, whose strain energy is the learned potential's, at the chemical potentials given, which are in the middle of any range that is left free, and against the pure element for any added atoms. That with no reservoir has each cell at the potentials that favour it least, of those that the two crystals allow. A relaxation has settled once its forces are under 0.12 eV/Å and the next step promises under 0.03 eV, or once they are under 0.35 eV/Å and two steps have gained under 0.03 eV.", "check_against_measurements": {"summary": "This method failed its comparison with measurements on such contacts. Against published barriers of 12 compound contacts on Si and Ge, half of them sputtered nitrides and most with one reading, it was 0.30 eV off (root mean square). The difference between two contacts was 0.36 eV off, which is worse than the 0.26 eV of predicting none, and had the right sign in only 7 of 18 pairs that differ by 0.2 eV or more. Three of the nitrides, including the worst miss, had an amorphous layer at the interface, which the calculation lacks, but it fails without them too. SiGe and interface energies are unchecked. So these values are this method's, and aren't known to be a real contact's.", "properties": {}}, "notes": ["every interface is clean and at 0 K; the search lets the outer 3 to 4 Å of each crystal mix, which for a reactive metal can take up most or all of the contact, as that may be only 11 Å thick", "the search is short and can miss the lowest arrangement, and the barriers have no image lowering or band bending", "the k-mesh is shifted to leave out the zone's centre, so states at a band's very edge aren't sampled; a negative barrier means that the Fermi level lies in the band, and its size is rough", "VASP supplied the band edges' small steps from the k-mesh to the true extrema, and the spin–orbit shift"], "electron_barrier_eV": 0.35, "hole_barrier_eV": 0.77, "hse06_band_gap_eV": 1.12, "interface_energy_J_per_m2": 1.25, "interface_energy_with_no_reservoir_J_per_m2": 1.77, "values_are": "means over the cells", "cells_without_a_result": 0, "barrier_standard_error_eV": 0.1, "barrier_standard_error_is": "from the 0.14 eV by which such a contact's cells usually scatter", "chemical_potentials_against_the_elements_eV": {"Si": 0.0, "Ti": -1.1, "P": -1.47}, "cells": [{"contact_face": "(310)", "contact_strains_percent": [3.8, -1.5], "area_angstrom2": 88.8, "formula": "P35Si108Ti49", "electron_barrier_eV": 0.39, "hole_barrier_eV": 0.73, "interface_energy_J_per_m2": 1.22, "rough_electron_barriers_at_the_semiconductors_upper_and_lower_faces_from_the_field_in_its_middle_eV": [0.47, 0.3], "k_mesh": [4, 2, 1], "largest_force_eV_per_angstrom": 0.106, "relaxation_settled": true, "thickest_mixed_layer_angstrom": 0.4, "contact_atoms": 84, "contact_atoms_over_3.6_angstrom_from_the_semiconductors": 55, "structure_from_the_learned_potential": {"lattice_angstrom": [[-7.693, 0.0, 0.0], [-3.846, -11.539, 0.0], [1.905, 4.354, 38.758]], "species": ["P", "Ti", "P", "Ti", "Ti", "P", "Ti", "Ti", "P", "P", "Ti", "Ti", "P", "Ti", "P", "Ti", "Ti", "Ti", "Ti", "P", "P", "Ti", "P", "Ti", "P", "Ti", "Si", "Ti", "Si", "Si", "Si", "Si", "Si", "Si", "Si", "Si", "Si", "Si", "Si", "Si", "Si", "Si", "Si", "Si", "Si", "Si", "Si", "Si", "Si", "Si", "Si", "Si", "Si", "Si", "Si", "Si", "Si", "Si", "Si", "Si", "Si", "Si", "Si", "Si", "Si", "Si", "Si", "Si", "Si", "Si", "Si", "Si", "Si", "Si", "Si", "Si", "Si", "Si", "Si", "Si", "Si", "Si", "Si", "Si", "Si", "Si", "Si", "Si", "Si", "Si", "Si", "Si", "Si", "Si", "Si", "Si", "Si", "Si", "Si", "Si", "Si", "Si", "Si", "Si", "Si", "Si", "Si", "Si", "Si", "Si", "Si", "Si", "Si", "Si", "Si", "Si", "Si", "Si", "Si", "Si", "Si", "Si", "Si", "Si", "Si", "Si", "Si", "Si", "Si", "Si", "Si", "Si", "Si", "Si", "Si", "Ti", "P", "P", "P", "Ti", "Ti", "Ti", "P", "Ti", "Ti", "Ti", "P", "Ti", "P", "Ti", "P", "Ti", "P", "Ti", "Ti", "P", "Ti", "Ti", "Ti", "P", "P", "Ti", "P", "Ti", "P", "P", "Ti", "Ti", "Ti", "P", "Ti", "Ti", "Ti", "P", "P", "Ti", "P", "Ti", "P", "P", "Ti", "Ti", "Ti", "P", "Ti", "Ti", "Ti", "P", "P", "Ti", "P", "Ti"], "cartesian_positions_angstrom": [[-9.662, -6.127, -17.591], [-5.301, -1.824, -17.546], [-3.929, -9.046, -17.464], [-6.387, -9.627, -17.312], [-8.331, -3.875, -17.272], [-8.65, -11.007, -17.223], [-4.374, -6.655, -17.31], [-2.485, -0.914, -17.224], [-5.834, -4.365, -17.01], [-7.745, -1.505, -16.925], [-9.175, -8.652, -16.956], [-3.42, -4.172, -16.4], [-6.932, -7.586, -16.089], [-10.978, -10.976, -15.795], [-3.848, -2.03, -15.416], [-9.208, -6.481, -15.237], [-4.454, -8.404, -15.07], [-6.284, -2.696, -15.074], [-6.224, -5.608, -14.979], [-5.69, -10.599, -14.908], [-3.862, -6.036, -14.88], [-8.21, -11.268, -14.81], [-8.402, -4.201, -14.738], [-1.459, -1.724, -14.73], [-9.716, -9.14, -14.49], [-7.249, -8.724, -14.028], [-6.494, -0.686, -13.493], [-4.034, -2.007, -13.021], [-9.493, -7.465, -12.897], [-5.831, -4.122, -12.875], [-5.622, -7.09, -12.864], [-2.128, -0.087, -12.827], [-1.777, -3.453, -12.814], [-8.048, -11.323, -11.847], [-0.076, -0.023, -11.644], [-3.8, -3.985, -11.561], [-3.74, -7.618, -11.562], [-7.557, -7.716, -11.539], [-7.641, -3.829, -11.423], [-3.898, -1.868, -10.318], [-3.83, -9.614, -10.296], [-7.723, -9.638, -10.214], [-7.71, -1.867, -10.173], [-7.679, -5.788, -10.16], [-3.754, -5.793, -10.1], [-5.754, -9.656, -8.902], [-1.976, -1.894, -8.89], [-9.642, -9.604, -8.856], [-5.769, -1.888, -8.857], [-5.742, -5.771, -8.828], [-9.554, -5.772, -8.756], [-5.763, -7.724, -7.508], [-5.762, -3.828, -7.492], [-1.928, -0.002, -7.492], [-1.927, -3.806, -7.481], [-9.611, -11.522, -7.483], [-9.616, -7.71, -7.45], [-7.678, -7.703, -6.121], [-7.688, -3.832, -6.126], [-3.856, -7.703, -6.117], [-3.848, -3.842, -6.12], [-3.845, 0.008, -6.121], [-0.001, -0.002, -6.127], [-7.693, -5.77, -4.76], [-7.693, -1.923, -4.76], [-3.846, -5.77, -4.76], [-3.846, -1.923, -4.76], [-7.693, -9.616, -4.76], [-3.846, -9.616, -4.76], [-5.77, -9.616, -3.4], [-5.77, -5.77, -3.4], [-9.616, -9.616, -3.4], [-1.923, -5.77, -3.4], [-1.923, -1.923, -3.4], [-5.77, -1.923, -3.4], [-5.77, -7.693, -2.04], [-5.77, -3.846, -2.04], [-9.616, -7.693, -2.04], [-1.923, -3.846, -2.04], [-1.923, 0.0, -2.04], [-5.77, 0.0, -2.04], [0.0, 0.0, -0.68], [-3.846, -7.693, -0.68], [-3.846, 0.0, -0.68], [-7.693, -7.693, -0.68], [-7.693, -3.846, -0.68], [-3.846, -3.846, -0.68], [-3.846, -9.616, 0.68], [-3.846, -5.77, 0.68], [-7.693, -9.616, 0.68], [-7.693, -5.77, 0.68], [-7.693, -1.923, 0.68], [-3.846, -1.923, 0.68], [-5.77, -1.923, 2.04], [-9.616, -9.616, 2.04], [-1.923, -1.923, 2.04], [-5.77, -9.616, 2.04], [-5.77, -5.77, 2.04], [-1.923, -5.77, 2.04], [-5.77, 0.0, 3.4], [-9.616, -7.693, 3.4], [-1.923, 0.0, 3.4], [-5.77, -7.693, 3.4], [-5.77, -3.846, 3.4], [-1.923, -3.846, 3.4], [-3.846, -3.846, 4.76], [-3.846, 0.0, 4.76], [-7.693, -3.846, 4.76], [0.0, 0.0, 4.76], [-3.846, -7.693, 4.76], [-7.693, -7.693, 4.76], [-3.918, -1.943, 6.099], [-7.658, -9.62, 6.103], [-7.694, -1.935, 6.095], [-3.807, -9.621, 6.133], [-3.856, -5.737, 6.169], [-7.702, -5.762, 6.146], [-1.964, -1.963, 7.359], [-5.749, -9.597, 7.474], [-9.549, -9.68, 7.479], [-9.611, -5.761, 7.548], [-5.801, -5.672, 7.546], [-5.819, -1.936, 7.535], [-1.903, -0.059, 8.69], [-9.509, -7.758, 8.814], [-5.621, -7.633, 8.802], [-2.004, -3.778, 8.861], [-5.76, -0.032, 8.914], [-6.061, -3.786, 9.048], [-3.74, -0.592, 10.035], [-3.992, -3.377, 10.053], [-7.77, -0.243, 10.12], [-3.689, -8.235, 10.128], [-7.566, -7.889, 10.145], [-8.135, -3.044, 10.481], [-5.316, -6.7, 11.312], [-7.746, -6.188, 11.708], [-6.551, -11.238, 11.959], [-9.638, -9.378, 12.066], [-6.197, -4.07, 12.018], [-4.299, -9.88, 12.104], [-3.432, -2.102, 12.12], [-3.766, -4.766, 12.1], [-2.502, -6.965, 12.251], [-0.571, -1.255, 12.402], [-7.285, -8.933, 12.461], [-5.806, -1.777, 12.563], [-9.028, -4.381, 12.967], [-4.972, -7.883, 13.31], [-9.202, -11.236, 13.627], [-3.938, -11.056, 14.224], [-7.228, -6.757, 14.181], [-1.994, -2.383, 14.194], [-4.454, -2.956, 14.482], [-10.172, -8.735, 14.498], [-6.708, -4.388, 14.417], [-2.594, -0.005, 14.506], [-4.452, -5.8, 14.513], [-7.219, -2.044, 14.8], [-9.68, -6.343, 14.65], [-7.752, -9.282, 14.809], [-5.303, -9.071, 15.38], [-4.878, -0.916, 15.684], [-1.466, -4.306, 15.892], [-3.909, -4.142, 16.533], [-5.836, -6.979, 16.539], [-11.069, -11.35, 16.603], [-8.275, -7.546, 16.74], [-2.556, -1.827, 16.743], [-10.635, -8.981, 16.853], [-6.378, -4.617, 16.86], [-8.314, -10.404, 16.911], [-3.398, -6.618, 17.05], [-5.848, -11.002, 17.074], [-7.791, -2.35, 17.136], [-5.334, -2.144, 17.725], [-8.741, -5.53, 17.987], [-5.318, -8.918, 18.264], [-7.779, -8.706, 18.852], [-5.853, -0.058, 18.911], [-3.407, -4.438, 18.933], [-0.629, -0.641, 19.073], [-6.388, -6.442, 19.104], [-2.959, -2.068, 19.117], [-10.234, -9.233, 19.24], [-8.276, -3.508, 19.234], [-7.231, -11.239, 19.386], [-5.844, -4.08, 19.418], [-3.916, -6.931, 19.447], [-9.161, -6.749, 20.083], [-4.863, -10.135, 20.313], [-5.314, -1.998, 20.601]]}, "structure_relaxed_in_r2scan": {"lattice_angstrom": [[-7.693, 0.0, 0.0], [-3.846, -11.539, 0.0], [1.905, 4.33, 38.764]], "species": ["P", "Ti", "P", "Ti", "Ti", "P", "Ti", "Ti", "P", "P", "Ti", "Ti", "P", "Ti", "P", "Ti", "Ti", "Ti", "Ti", "P", "P", "Ti", "P", "Ti", "P", "Ti", "Si", "Ti", "Si", "Si", "Si", "Si", "Si", "Si", "Si", "Si", "Si", "Si", "Si", "Si", "Si", "Si", "Si", "Si", "Si", "Si", "Si", "Si", "Si", "Si", "Si", "Si", "Si", "Si", "Si", "Si", "Si", "Si", "Si", "Si", "Si", "Si", "Si", "Si", "Si", "Si", "Si", "Si", "Si", "Si", "Si", "Si", "Si", "Si", "Si", "Si", "Si", "Si", "Si", "Si", "Si", "Si", "Si", "Si", "Si", "Si", "Si", "Si", "Si", "Si", "Si", "Si", "Si", "Si", "Si", "Si", "Si", "Si", "Si", "Si", "Si", "Si", "Si", "Si", "Si", "Si", "Si", "Si", "Si", "Si", "Si", "Si", "Si", "Si", "Si", "Si", "Si", "Si", "Si", "Si", "Si", "Si", "Si", "Si", "Si", "Si", "Si", "Si", "Si", "Si", "Si", "Si", "Si", "Si", "Si", "Ti", "P", "P", "P", "Ti", "Ti", "Ti", "P", "Ti", "Ti", "Ti", "P", "Ti", "P", "Ti", "P", "Ti", "P", "Ti", "Ti", "P", "Ti", "Ti", "Ti", "P", "P", "Ti", "P", "Ti", "P", "P", "Ti", "Ti", "Ti", "P", "Ti", "Ti", "Ti", "P", "P", "Ti", "P", "Ti", "P", "P", "Ti", "Ti", "Ti", "P", "Ti", "Ti", "Ti", "P", "P", "Ti", "P", "Ti"], "cartesian_positions_angstrom": [[-9.681, -6.124, -17.582], [-5.286, -1.805, -17.573], [-3.896, -9.032, -17.463], [-6.363, -9.618, -17.308], [-8.301, -3.864, -17.253], [-8.65, -10.998, -17.231], [-4.449, -6.662, -17.292], [-2.48, -0.879, -17.221], [-5.824, -4.342, -17.006], [-7.734, -1.486, -16.961], [-9.14, -8.644, -16.953], [-3.421, -4.188, -16.424], [-6.901, -7.565, -16.113], [-10.946, -11.006, -15.794], [-3.832, -2.028, -15.44], [-9.198, -6.45, -15.218], [-4.388, -8.404, -15.04], [-6.23, -2.644, -15.054], [-6.213, -5.6, -14.972], [-5.667, -10.603, -14.934], [-3.852, -6.02, -14.854], [-8.164, -11.26, -14.839], [-8.381, -4.169, -14.767], [-1.458, -1.735, -14.701], [-9.699, -9.131, -14.5], [-7.242, -8.691, -14.081], [-6.45, -0.692, -13.468], [-4.021, -2.036, -13.056], [-9.482, -7.461, -12.902], [-5.802, -4.111, -12.88], [-5.638, -7.088, -12.88], [-2.146, -0.042, -12.844], [-1.797, -3.498, -12.846], [-8.055, -11.336, -11.832], [-0.088, -0.02, -11.667], [-3.832, -3.991, -11.509], [-3.75, -7.628, -11.584], [-7.56, -7.735, -11.53], [-7.652, -3.846, -11.455], [-3.919, -1.873, -10.315], [-3.843, -9.616, -10.303], [-7.746, -9.648, -10.2], [-7.728, -1.88, -10.192], [-7.694, -5.795, -10.174], [-3.769, -5.823, -10.088], [-5.765, -9.665, -8.903], [-1.993, -1.903, -8.901], [-9.662, -9.611, -8.85], [-5.787, -1.893, -8.868], [-5.763, -5.778, -8.829], [-9.561, -5.778, -8.754], [-5.772, -7.73, -7.511], [-5.771, -3.83, -7.498], [-1.932, -0.01, -7.497], [-1.932, -3.809, -7.485], [-9.624, -11.53, -7.485], [-9.624, -7.716, -7.449], [-7.684, -7.704, -6.12], [-7.695, -3.832, -6.126], [-3.863, -7.702, -6.117], [-3.853, -3.843, -6.124], [-3.851, 0.007, -6.126], [-0.009, -0.008, -6.126], [-7.693, -5.77, -4.76], [-7.693, -1.923, -4.76], [-3.846, -5.77, -4.76], [-3.846, -1.923, -4.76], [-7.693, -9.616, -4.76], [-3.846, -9.616, -4.76], [-5.77, -9.616, -3.4], [-5.77, -5.77, -3.4], [-9.616, -9.616, -3.4], [-1.923, -5.77, -3.4], [-1.923, -1.923, -3.4], [-5.77, -1.923, -3.4], [-5.77, -7.693, -2.04], [-5.77, -3.846, -2.04], [-9.616, -7.693, -2.04], [-1.923, -3.846, -2.04], [-1.923, 0.0, -2.04], [-5.77, 0.0, -2.04], [0.0, 0.0, -0.68], [-3.846, -7.693, -0.68], [-3.846, 0.0, -0.68], [-7.693, -7.693, -0.68], [-7.693, -3.846, -0.68], [-3.846, -3.846, -0.68], [-3.846, -9.616, 0.68], [-3.846, -5.77, 0.68], [-7.693, -9.616, 0.68], [-7.693, -5.77, 0.68], [-7.693, -1.923, 0.68], [-3.846, -1.923, 0.68], [-5.77, -1.923, 2.04], [-9.616, -9.616, 2.04], [-1.923, -1.923, 2.04], [-5.77, -9.616, 2.04], [-5.77, -5.77, 2.04], [-1.923, -5.77, 2.04], [-5.77, 0.0, 3.4], [-9.616, -7.693, 3.4], [-1.923, 0.0, 3.4], [-5.77, -7.693, 3.4], [-5.77, -3.846, 3.4], [-1.923, -3.846, 3.4], [-3.846, -3.846, 4.76], [-3.846, 0.0, 4.76], [-7.693, -3.846, 4.76], [0.0, 0.0, 4.76], [-3.846, -7.693, 4.76], [-7.693, -7.693, 4.76], [-3.924, -1.942, 6.107], [-7.659, -9.618, 6.101], [-7.702, -1.933, 6.097], [-3.812, -9.618, 6.134], [-3.86, -5.736, 6.163], [-7.709, -5.764, 6.136], [-1.969, -1.958, 7.374], [-5.751, -9.596, 7.477], [-9.551, -9.668, 7.477], [-9.613, -5.768, 7.545], [-5.812, -5.662, 7.534], [-5.833, -1.937, 7.534], [-1.891, -0.05, 8.711], [-9.512, -7.75, 8.83], [-5.618, -7.621, 8.798], [-2.015, -3.796, 8.87], [-5.756, -0.025, 8.902], [-6.097, -3.789, 9.044], [-3.74, -0.541, 10.058], [-4.028, -3.401, 10.05], [-7.745, -0.218, 10.14], [-3.694, -8.275, 10.143], [-7.556, -7.888, 10.161], [-8.175, -3.014, 10.506], [-5.326, -6.729, 11.351], [-7.732, -6.185, 11.721], [-6.513, -11.24, 11.979], [-9.619, -9.39, 12.035], [-6.183, -4.088, 12.03], [-4.278, -9.868, 12.12], [-3.392, -2.085, 12.096], [-3.732, -4.77, 12.064], [-2.419, -6.96, 12.227], [-0.551, -1.274, 12.413], [-7.279, -8.951, 12.462], [-5.783, -1.787, 12.543], [-9.003, -4.362, 12.96], [-4.949, -7.882, 13.344], [-9.213, -11.23, 13.631], [-3.929, -11.063, 14.229], [-7.195, -6.749, 14.186], [-1.983, -2.383, 14.227], [-4.442, -2.95, 14.503], [-10.232, -8.712, 14.478], [-6.694, -4.38, 14.425], [-2.567, -0.002, 14.487], [-4.422, -5.776, 14.507], [-7.211, -2.047, 14.824], [-9.648, -6.347, 14.664], [-7.776, -9.273, 14.809], [-5.33, -9.07, 15.397], [-4.874, -0.913, 15.674], [-1.442, -4.319, 15.885], [-3.888, -4.141, 16.538], [-5.835, -6.98, 16.554], [-11.086, -11.361, 16.619], [-8.276, -7.547, 16.708], [-2.511, -1.823, 16.754], [-10.645, -8.986, 16.846], [-6.362, -4.616, 16.859], [-8.285, -10.425, 16.912], [-3.401, -6.618, 17.041], [-5.846, -11.006, 17.083], [-7.768, -2.351, 17.158], [-5.316, -2.138, 17.723], [-8.743, -5.532, 17.991], [-5.329, -8.923, 18.272], [-7.779, -8.709, 18.838], [-5.843, -0.057, 18.911], [-3.422, -4.446, 18.946], [-0.592, -0.633, 19.085], [-6.36, -6.448, 19.116], [-2.97, -2.076, 19.125], [-10.23, -9.242, 19.239], [-8.29, -3.511, 19.271], [-7.232, -11.24, 19.384], [-5.851, -4.082, 19.423], [-3.896, -6.93, 19.446], [-9.146, -6.744, 20.088], [-4.858, -10.137, 20.321], [-5.337, -2.003, 20.598]]}}, {"contact_face": "(100)", "contact_strains_percent": [3.8, 3.8], "area_angstrom2": 59.2, "formula": "P20Si65Ti32", "electron_barrier_eV": 0.31, "hole_barrier_eV": 0.81, "interface_energy_J_per_m2": 1.28, "rough_electron_barriers_at_the_semiconductors_upper_and_lower_faces_from_the_field_in_its_middle_eV": [0.43, 0.2], "k_mesh": [4, 4, 1], "largest_force_eV_per_angstrom": 0.091, "relaxation_settled": true, "thickest_mixed_layer_angstrom": 0.5, "contact_atoms": 52, "contact_atoms_over_3.6_angstrom_from_the_semiconductors": 30, "structure_from_the_learned_potential": {"lattice_angstrom": [[7.693, 0.0, 0.0], [0.0, 7.693, 0.0], [2.162, 0.227, 35.209]], "species": ["P", "Ti", "Ti", "P", "P", "Ti", "Ti", "P", "Ti", "Ti", "P", "Si", "Ti", "Ti", "Si", "Si", "Si", "Si", "Si", "Si", "Si", "Si", "Si", "Si", "Si", "Si", "Si", "Si", "Si", "Si", "Si", "Si", "Si", "Si", "Si", "Si", "Si", "Si", "Si", "Si", "Si", "Si", "Si", "Si", "Si", "Si", "Si", "Si", "Si", "Si", "Si", "Si", "Si", "Si", "Si", "Si", "Si", "Si", "Si", "Si", "Si", "Si", "Si", "Si", "Si", "Si", "Si", "Si", "Si", "Si", "Si", "Si", "Si", "Si", "Si", "Si", "Ti", "Ti", "Si", "Si", "Ti", "Ti", "P", "Ti", "Ti", "P", "P", "Ti", "Ti", "P", "Ti", "Ti", "P", "P", "Ti", "Ti", "P", "Ti", "Ti", "P", "P", "Ti", "Ti", "P", "Ti", "Ti", "P", "P", "Ti", "Ti", "P", "Ti", "Ti", "P", "P", "Ti", "Ti"], "cartesian_positions_angstrom": [[5.741, 2.014, -14.295], [3.238, 1.452, -13.963], [0.492, 2.608, -13.9], [1.066, 0.17, -13.356], [2.644, 3.896, -13.308], [0.548, 5.471, -12.987], [3.47, 6.273, -12.892], [5.828, 5.765, -12.692], [4.784, 3.355, -12.212], [6.585, 0.473, -12.166], [4.178, 0.827, -11.739], [7.155, 3.569, -11.488], [1.911, 7.617, -11.024], [1.898, 3.989, -10.944], [3.802, 5.662, -10.355], [7.692, 5.889, -10.357], [0.034, 1.763, -10.146], [3.879, 2.231, -10.046], [5.746, 5.79, -8.976], [1.917, 5.774, -8.895], [1.93, 1.919, -8.788], [5.822, 1.937, -8.737], [5.788, 3.918, -7.504], [5.766, 7.651, -7.499], [1.899, 3.879, -7.459], [1.946, 7.661, -7.456], [3.862, 3.859, -6.136], [3.872, -0.012, -6.115], [-0.02, 3.861, -6.112], [-0.01, -0.012, -6.129], [3.846, 5.77, -4.76], [3.846, 1.923, -4.76], [0.0, 5.77, -4.76], [0.0, 1.923, -4.76], [5.77, 1.923, -3.4], [5.77, 5.77, -3.4], [1.923, 1.923, -3.4], [1.923, 5.77, -3.4], [5.77, 3.846, -2.04], [5.77, 7.693, -2.04], [1.923, 3.846, -2.04], [1.923, 7.693, -2.04], [0.0, 0.0, -0.68], [0.0, 3.846, -0.68], [3.846, 0.0, -0.68], [3.846, 3.846, -0.68], [0.0, 1.923, 0.68], [0.0, 5.77, 0.68], [3.846, 1.923, 0.68], [3.846, 5.77, 0.68], [1.923, 5.77, 2.04], [1.923, 1.923, 2.04], [5.77, 5.77, 2.04], [5.77, 1.923, 2.04], [1.923, 7.693, 3.4], [1.923, 3.846, 3.4], [5.77, 7.693, 3.4], [5.77, 3.846, 3.4], [3.846, 3.846, 4.76], [3.846, 0.0, 4.76], [0.0, 3.846, 4.76], [0.0, 0.0, 4.76], [3.852, 5.759, 6.178], [3.827, 1.948, 6.067], [7.708, 5.793, 6.158], [7.69, 1.884, 6.101], [5.744, 1.974, 7.39], [1.925, 1.766, 7.432], [5.793, 5.922, 7.549], [1.924, 5.687, 7.581], [5.734, 3.876, 8.747], [1.653, 3.595, 8.858], [2.636, 7.642, 8.857], [5.212, 0.235, 8.888], [3.734, 3.763, 9.962], [4.173, 6.1, 10.219], [1.784, 5.669, 10.429], [6.608, 6.484, 10.464], [7.339, 4.01, 10.444], [1.046, 0.406, 10.637], [6.54, 1.586, 11.43], [1.682, 2.794, 11.504], [4.138, 2.289, 11.855], [3.561, 7.61, 12.224], [4.456, 4.741, 12.327], [5.977, 7.049, 12.704], [2.078, 5.089, 12.765], [7.324, 4.7, 13.092], [0.765, 7.456, 13.162], [0.226, 2.232, 13.542], [5.509, 1.746, 14.034], [2.687, 2.761, 14.04], [3.038, 0.339, 14.53], [5.105, 4.156, 14.561], [5.448, 6.593, 15.035], [2.701, 5.602, 15.063], [0.215, 6.098, 15.4], [7.406, 3.651, 15.786], [0.733, 0.861, 15.809], [6.001, 1.197, 16.342], [2.132, 3.288, 16.349], [3.565, 0.854, 16.858], [4.575, 3.621, 16.869], [4.071, 6.088, 17.253], [6.537, 6.601, 17.631], [1.588, 5.594, 17.622], [6.88, 4.151, 18.118], [1.264, 0.34, 18.133], [1.611, 2.759, 18.68], [6.533, 1.723, 18.668], [4.063, 2.253, 19.069], [3.576, 7.457, 19.457], [4.586, 4.73, 19.48], [2.151, 5.086, 19.932], [6.016, 7.085, 19.963], [7.446, 4.698, 20.402], [0.766, 7.473, 20.439]]}, "structure_relaxed_in_r2scan": {"lattice_angstrom": [[7.693, 0.0, 0.0], [0.0, 7.693, 0.0], [2.166, 0.236, 35.255]], "species": ["P", "Ti", "Ti", "P", "P", "Ti", "Ti", "P", "Ti", "Ti", "P", "Si", "Ti", "Ti", "Si", "Si", "Si", "Si", "Si", "Si", "Si", "Si", "Si", "Si", "Si", "Si", "Si", "Si", "Si", "Si", "Si", "Si", "Si", "Si", "Si", "Si", "Si", "Si", "Si", "Si", "Si", "Si", "Si", "Si", "Si", "Si", "Si", "Si", "Si", "Si", "Si", "Si", "Si", "Si", "Si", "Si", "Si", "Si", "Si", "Si", "Si", "Si", "Si", "Si", "Si", "Si", "Si", "Si", "Si", "Si", "Si", "Si", "Si", "Si", "Si", "Si", "Ti", "Ti", "Si", "Si", "Ti", "Ti", "P", "Ti", "Ti", "P", "P", "Ti", "Ti", "P", "Ti", "Ti", "P", "P", "Ti", "Ti", "P", "Ti", "Ti", "P", "P", "Ti", "Ti", "P", "Ti", "Ti", "P", "P", "Ti", "Ti", "P", "Ti", "Ti", "P", "P", "Ti", "Ti"], "cartesian_positions_angstrom": [[5.745, 1.997, -14.331], [3.267, 1.439, -14.006], [0.476, 2.577, -13.921], [1.081, 0.162, -13.372], [2.635, 3.862, -13.313], [0.571, 5.449, -13.016], [3.432, 6.251, -12.936], [5.818, 5.744, -12.728], [4.781, 3.326, -12.245], [6.579, 0.403, -12.184], [4.175, 0.81, -11.756], [7.155, 3.578, -11.493], [1.9, 7.588, -11.041], [1.924, 4.004, -10.945], [3.792, 5.687, -10.373], [7.702, 5.877, -10.394], [0.026, 1.758, -10.163], [3.888, 2.212, -10.054], [5.747, 5.792, -8.997], [1.908, 5.802, -8.905], [1.926, 1.925, -8.78], [5.824, 1.929, -8.745], [5.79, 3.916, -7.517], [5.763, 7.648, -7.503], [1.896, 3.89, -7.474], [1.944, 7.666, -7.454], [3.861, 3.862, -6.147], [3.871, -0.012, -6.11], [-0.019, 3.864, -6.115], [-0.013, -0.012, -6.129], [3.846, 5.77, -4.76], [3.846, 1.923, -4.76], [0.0, 5.77, -4.76], [0.0, 1.923, -4.76], [5.77, 1.923, -3.4], [5.77, 5.77, -3.4], [1.923, 1.923, -3.4], [1.923, 5.77, -3.4], [5.77, 3.846, -2.04], [5.77, 7.693, -2.04], [1.923, 3.846, -2.04], [1.923, 7.693, -2.04], [0.0, 0.0, -0.68], [0.0, 3.846, -0.68], [3.846, 0.0, -0.68], [3.846, 3.846, -0.68], [0.0, 1.923, 0.68], [0.0, 5.77, 0.68], [3.846, 1.923, 0.68], [3.846, 5.77, 0.68], [1.923, 5.77, 2.04], [1.923, 1.923, 2.04], [5.77, 5.77, 2.04], [5.77, 1.923, 2.04], [1.923, 7.693, 3.4], [1.923, 3.846, 3.4], [5.77, 7.693, 3.4], [5.77, 3.846, 3.4], [3.846, 3.846, 4.76], [3.846, 0.0, 4.76], [0.0, 3.846, 4.76], [0.0, 0.0, 4.76], [3.838, 5.754, 6.173], [3.813, 1.954, 6.069], [7.708, 5.791, 6.155], [7.69, 1.892, 6.092], [5.742, 1.978, 7.374], [1.909, 1.777, 7.452], [5.782, 5.923, 7.525], [1.913, 5.714, 7.588], [5.717, 3.874, 8.759], [1.596, 3.604, 8.894], [2.684, 7.672, 8.863], [5.236, 0.232, 8.873], [3.718, 3.743, 10.005], [4.217, 6.055, 10.205], [1.819, 5.7, 10.413], [6.645, 6.532, 10.52], [7.332, 4.02, 10.451], [1.048, 0.419, 10.619], [6.549, 1.586, 11.456], [1.706, 2.761, 11.528], [4.148, 2.283, 11.873], [3.568, 7.592, 12.246], [4.461, 4.735, 12.358], [5.974, 7.078, 12.752], [2.088, 5.078, 12.777], [7.336, 4.71, 13.066], [0.758, 7.454, 13.153], [0.25, 2.233, 13.591], [5.535, 1.713, 14.071], [2.709, 2.745, 14.071], [3.011, 0.337, 14.539], [5.131, 4.136, 14.577], [5.503, 6.564, 15.069], [2.737, 5.614, 15.07], [0.247, 6.079, 15.414], [7.433, 3.654, 15.802], [0.733, 0.833, 15.805], [6.003, 1.142, 16.365], [2.149, 3.301, 16.369], [3.56, 0.86, 16.865], [4.58, 3.626, 16.891], [4.087, 6.087, 17.277], [6.56, 6.555, 17.65], [1.622, 5.602, 17.644], [6.857, 4.125, 18.14], [1.292, 0.337, 18.152], [1.618, 2.766, 18.702], [6.521, 1.701, 18.689], [4.065, 2.242, 19.067], [3.6, 7.458, 19.486], [4.594, 4.703, 19.504], [2.151, 5.065, 19.951], [6.035, 7.091, 19.974], [7.42, 4.721, 20.422], [0.798, 7.454, 20.468]]}}], "notes_on_the_results": {"notes": ["the search could add or remove atoms at the chemical potentials given, as if from a reservoir, and the interface energy includes what that gained; had the two crystals been their only source, with pure elements left over, the same cells would give 1.77 J/m², or less if those elements reacted in turn"]}, "run_times": ["structure search with the learned potential PET-MAD, 2 runs (117 to 192 atoms): 569 to 704 s each on 16 vCPUs (AMD EPYC, Intel Xeon).", "r²SCAN relaxation in our DFT code, 2 runs (117 to 192 atoms): 58 to 165 s each on 16 vCPUs (AMD EPYC, Intel Xeon).", "r²SCAN single point in our DFT code (192 atoms): 1,081 s on 16 vCPUs (Intel Xeon).", "r²SCAN single point in our DFT code (117 atoms): 109 s on 16 vCPUs (AMD EPYC)."]}